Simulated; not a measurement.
{"formula": "Sr4Sb2O", "space_group": "I4/mmm", "property": "Seebeck coefficient against doping and temperature", "of": {"carriers": "electrons"}, "method": {"name": "Boltzmann equation at a constant relaxation time, on HSE06's bands with spin–orbit coupling, as our own script fitted them to its levels and r²SCAN's", "program": "The DFT code and BoltzTraP2 26.3.1", "known_error": "In our only tests with gaps over 1 eV in r²SCAN, on three oxides and TiCoSb, whose gaps reach 2.2 eV, it fell short of all 14 measured coefficients, typically by a third. Our checks add no k-points between the lines that a note describes, so a value can occasionally be off by several times what they show, above all where many bands cross near an edge, as in a supercell."}, "notes": ["Each mass is that of one parabolic band with as many electrons and the same conductivity or Seebeck coefficient.", "The values without an axis are for grains of all orientations side by side.", "While one sign of carrier conducts, the coefficient depends on how the relaxation time changes with energy, and not on its length. The second set of values has scattering in proportion to the density of states, which in doped crystals missed measurements by more, nearly always falling short, and sometimes had the wrong sign.", "Doping only moves the Fermi level in the static crystal's bands, which is crude at 10²¹ per cm³. Phonon drag and polarons are left out, and whether the crystal can be so doped or so heated isn't calculated.", "The remaining notes are on the crystal's structure and ground state.", "The gap in r²SCAN+rVV10 is typically 20 to 30% too narrow, by our tests.", "With spin–orbit coupling a gap in r²SCAN+rVV10 is usually too narrow, so it needn't be nearer the real one than the gap without."], "caution": "Some of these results are doubtful; see the notes after them.", "values": {"net_doping_per_cm3": [1e+18, 1e+19, 1e+20, 1e+21], "seebeck_coefficient_microvolt_per_K": {"300 K": [-336, -154, -45, null], "600 K": [-429, -238, -88, null], "900 K": [-490, -295, -131, null]}, "seebeck_coefficient_with_scattering_by_density_of_states_microvolt_per_K": {"300 K": [-286, -110, -16, null], "600 K": [-372, -181, -37, null], "900 K": [-423, -229, -62, null]}, "seebeck_coefficient_by_axis_microvolt_per_K": {"a": {"300 K": [-335, -153, -44, null], "600 K": [-428, -236, -88, null], "900 K": [-488, -294, -131, null]}, "c": {"300 K": [-343, -161, -52, null], "600 K": [-440, -248, -93, null], "900 K": [-498, -303, -131, null]}}, "conductivity_over_relaxation_time_1e18_per_ohm_m_s": {"300 K": [0.11, 1.1, 8.3, null], "600 K": [0.099, 0.97, 7.9, null], "900 K": [0.088, 0.87, 7.3, null]}, "conductivity_over_relaxation_time_by_axis_1e18_per_ohm_m_s": {"a": {"300 K": [0.15, 1.4, 11, null], "600 K": [0.13, 1.3, 10, null], "900 K": [0.12, 1.2, 9.7, null]}, "c": {"300 K": [0.033, 0.33, 3.0, null], "600 K": [0.032, 0.32, 2.9, null], "900 K": [0.03, 0.29, 2.6, null]}}, "undoped_seebeck_coefficient_microvolt_per_K": {"600 K": -341, "900 K": -241}, "undoped_seebeck_coefficient_with_scattering_by_density_of_states_microvolt_per_K": {"600 K": -875, "900 K": -616}, "undoped_seebeck_coefficient_by_axis_microvolt_per_K": {"a": {"600 K": -369, "900 K": -260}, "c": {"600 K": -134, "900 K": -107}}, "undoped_conductivity_over_relaxation_time_1e18_per_ohm_m_s": {"600 K": 7.1e-06, "900 K": 0.001}, "undoped_conductivity_over_relaxation_time_by_axis_1e18_per_ohm_m_s": {"a": {"600 K": 9.4e-06, "900 K": 0.0014}, "c": {"600 K": 2.6e-06, "900 K": 0.00039}}, "undoped_carriers_of_each_sign_per_cm3": {"600 K": 46000000000000.0, "900 K": 7600000000000000.0}, "fermi_level_above_the_conduction_band_bottom_eV": {"300 K": [-0.04, 0.04, 0.23, null], "600 K": [-0.13, 0.0, 0.21, null], "900 K": [-0.25, -0.06, 0.18, null]}, "conductivity_mass_in_electron_masses": {"300 K": [0.25, 0.26, 0.34, null], "600 K": [0.28, 0.29, 0.36, null], "900 K": [0.32, 0.33, 0.38, null]}, "seebeck_mass_in_electron_masses": {"300 K": [0.29, 0.29, 0.33, null], "600 K": [0.3, 0.31, 0.34, null], "900 K": [0.32, 0.33, 0.36, null]}, "highest_power_factor_over_relaxation_time_1e10_W_per_m_K2_s": {"300 K": 2.5, "600 K": 8.0, "900 K": 20}, "doping_at_that_power_factor_per_cm3": {"300 K": 1e+19, "600 K": 5e+20, "900 K": 6e+20}, "seebeck_coefficient_at_that_power_factor_microvolt_per_K": {"300 K": -138, "600 K": -55, "900 K": -83}, "with_a_coefficient_of_at_least_100_microvolt_per_K": {"highest_power_factor_over_relaxation_time_1e10_W_per_m_K2_s": {"600 K": 6.8, "900 K": 13}, "doping_at_that_power_factor_per_cm3": {"600 K": 4e+19, "900 K": 2e+20}, "seebeck_coefficient_at_that_power_factor_microvolt_per_K": {"600 K": -138, "900 K": -101}}, "gap_of_these_bands_eV": 1.35}, "structure": {"cell": {"a": 4.957, "c": 17.214}, "sites": [["Sr", "4c", 0, 0.5, 0], ["Sr", "4e", 0, 0, 0.1682], ["Sb", "4e", 0, 0, 0.362], ["O", "2a", 0, 0, 0]], "relaxed_in": "r²SCAN+rVV10", "starting_structure": "a guess, made by putting other elements into another crystal's structure, and relaxing or resizing it with learned potentials"}, "ground_state": {"method": "r²SCAN+rVV10", "program": "dft", "energy_above_hull_meV_per_atom": 0, "magnetic_order": "none"}, "notes_on_the_results": {"notes": ["The bands are r²SCAN's, corrected by a fit to HSE06's own levels at 47 k-points. Near the edges the fit misses a point that is left out of it by about 2 meV, on average.", "The bands have a gap of 1.35 eV, against a gap of 1.15 eV in r²SCAN with spin–orbit coupling.", "Within 0.3 eV of their bottom, the conduction bands have minima at the zone-boundary point k = (0, 0, 1) (one valley). Here k is in the reciprocal axes of the conventional cell. Valleys with a barrier of under 15 meV between them count as one. Where two bands cross, the interpolation can make the crossing look like a valley.", "The sums count the calculated bands' states within 1.2 eV of the band edges, with BoltzTraP2's limit on the Fermi function's argument (fd._FD_XMAX) set to 60. For the second set, our script finds the mean squared velocity at each energy in bins of 0.005 meV, on up to eight randomly shifted k-meshes.", "BoltzTraP2 interpolated the bands from 184 k-points that symmetry leaves distinct, and misses further points near the edges by about 1 meV. The crystal's lattice planes lie up to 8.6 Å apart, so each k-point near a band edge was put on a line of 12 across the zone, at right angles to those planes. As a check, the sums were repeated with lines of half as many, and with a Fourier series that is smoother from one line to the next, each time with other random shifts. That changes the given tables of Seebeck coefficients and conductivities by 2% or less, with a coefficient's size taken as at least 86 μV/K and at most 500.", "The undoped values hang on the gap, and the coefficient above all on the assumption that electrons and holes have the same relaxation time. At 600 and 900 K they hold only for a perfect crystal, since a real one's defects can outnumber so few carriers. At 300 K so few carriers cross the gap that they aren't given.", "A null Seebeck coefficient at one doping is where the Fermi level would lie over 0.5 eV beyond the gap, which wasn't calculated.", "The highest power factor is sought among the dopings of 10¹⁷ to 10²¹ per cm³ that give the coefficient the carriers' own sign, and leave the Fermi level within 0.5 eV of the gap. At 600 and 900 K it is still rising at one of those limits. At 600 and 900 K its coefficient is under 100 μV/K in size, so the carriers' own conduction of heat would leave a poor thermoelectric.", "The remaining notes are on the crystal's structure and ground state.", "The crystal's relaxation began in space group I4mm with 7 atoms in the primitive cell, and ended within 0.03 Å of the higher symmetry of space group I4/mmm."]}, "run_times": {"this_property": ["r²SCAN single point, 2 runs (7 atoms): 10 s (75 k-points) and 18 s (243 k-points) on 4 vCPUs (AMD EPYC).", "r²SCAN single point with band energies, 4 runs (7 atoms, 75 k-points): from 7 s (bands at 13 k-points) to 19 s (bands at 50 k-points) on 4 vCPUs (AMD EPYC), summing to 45 s.", "r²SCAN+SOC single point with band energies, 3 runs (7 atoms, 75 k-points): from 16 s (bands at 38 k-points) to 19 s (bands at 30 k-points) on 16 vCPUs (AMD EPYC), summing to 52 s.", "r²SCAN+SOC single point with band energies (7 atoms, 75 k-points, bands at 6 k-points): 21 s on 4 vCPUs (AMD EPYC).", "Gaussian-process model of a hybrid's correction to the bands, 3 runs: 1 to 2 s each on 4 vCPUs, summing to 4 s.", "HSE06+SOC single point with band energies, 2 runs (7 atoms, 25 k-points, light settings): 1.9 min (bands at 23 k-points) and 2.5 min (bands at 18 k-points) on 16 vCPUs (AMD EPYC).", "r²SCAN+SOC single point with band energies (7 atoms, 75 k-points, bands at 103 k-points): 79 s on 16 vCPUs (Intel Xeon).", "BoltzTraP2, band interpolation and Boltzmann transport, 3 runs (7 atoms, 18 bands): from 13 s to 18 s (both of those: 184 irreducible k-points) on 4 vCPUs (AMD EPYC), summing to 49 s.", "BoltzTraP2, band interpolation and search for valleys (7 atoms, 18 bands, 87 irreducible k-points): 2 s on 4 vCPUs (AMD EPYC).", "Together these used 1.9 vCPU-hours."]}}